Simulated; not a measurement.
{"formula": "EuAg4In8", "space_group": "I4/mmm", "property": "orbital make-up of the electronic states", "method": {"name": "r²SCAN, with Löwdin's projections of the states", "program": "our DFT code", "known_error": "In our tests on 61 crystals, our DFT code and VASP agreed within 0.05 eV on a centre and 1 point on a share nine times in ten, but another choice of orbitals often changes a share by 10 to 60% of itself, and typically moves a centre by 0.1 eV, or by 0.3 for an early metal's d and 0.7 for a metal's p."}, "notes": ["Our DFT code projects the states on free atoms' orbitals, made orthogonal by Löwdin's method, and our own script averages over energy, so counts and shares are approximate.", "A shell's centre is the mean energy of the middle 80% of its filled states, over all its element's atoms, and its marks are the means around their 10% and 90% points. Its count includes its share of the bonds, so a formally empty shell has one too.", "Energies are from the Fermi level, and states are counted down to −12 eV, or −17 for Eu 5d, In 5s and In 5p. A shell may have gaps between its marks, so its centre is a mean and needn't be a level. Weight in a distant band can pull a mark far out, and the centre too.", "Densities of states are of both spins, and are converged to about 5%, except beside narrow peaks and in dips. Those at the Fermi level are averaged over about 0.1 eV, so beside a steep edge they take in its tail.", "The rest of the states lies in shells that aren't named, such as most elements' outer s, or in no orbital, as between the atoms. Most metals' empty p shells aren't projected on, so their neighbours' counts and shares take in part of that weight.", "The d shell of Eu is wide enough to take in part of the neighbours' states, so its weight in the filled states and at the Fermi level can be too high.", "These states are calculated without spin–orbit coupling, which would split Eu 4f and In 5p.", "The remaining notes are on the crystal's structure and ground state.", "r²SCAN puts Eu's filled 4f levels too high, which narrows the gap of a compound of divalent Eu or closes it, and its volume can be 5% too small.", "r²SCAN can choose the wrong magnetic order in a metal."], "caution": "The crystal's structure or ground state is in some doubt; see the notes after the results.", "values": {"filled_shells": {"Eu 5d": {"electrons_per_atom": 1.8, "centre_eV": -2.74, "lower_mark_eV": -7.3, "upper_mark_eV": -0.5}, "Eu 4f": {"electrons_per_atom": 6.9, "centre_eV": -0.56, "lower_mark_eV": -0.7, "upper_mark_eV": -0.5}, "Ag 4d": {"electrons_per_atom": 9.8, "centre_eV": -5.47, "lower_mark_eV": -6.4, "upper_mark_eV": -4.4}, "In 5s": {"electrons_per_atom": 1.2, "centre_eV": -5.56, "lower_mark_eV": -8.9, "upper_mark_eV": -1.3}, "In 5p": {"electrons_per_atom": 2.1, "centre_eV": -3.54, "lower_mark_eV": -7.6, "upper_mark_eV": -0.7}}, "states_at_the_fermi_level_per_eV_per_atom": 0.31, "mean_states_per_eV_per_atom_in_ranges_from_the_fermi_level": {"−1.5 to 0 eV": 0.68, "−0.3 to 0 eV": 0.36, "0 to 0.3 eV": 0.31, "0 to 1.5 eV": 0.37}, "shares_at_the_fermi_level_percent": {"In 5p": 48, "In 5s": 23, "Eu 5d": 9, "Eu 4f": 7, "Ag 4d": 5, "the rest": 9}, "states_at_the_fermi_level_per_eV_per_atom_of_its_element": {"Eu 5d": 0.35, "Eu 4f": 0.26, "Ag 4d": 0.047, "In 5s": 0.11, "In 5p": 0.24}}, "structure": {"cell": {"a": 10.027, "c": 5.876}, "sites": [["Eu", "2a", 0, 0, 0], ["Ag", "8f", 0.25, 0.25, 0.25], ["In", "8i", 0.3459, 0, 0], ["In", "8j", 0.2845, 0.5, 0]], "relaxed_in": "r²SCAN", "starting_structure": "a calculated one from the Materials Project"}, "ground_state": {"method": "r²SCAN", "program": "our DFT code", "energy_above_hull_meV_per_atom": 27, "magnetic_order": "antiferromagnetic", "kind_of_order_is_decided_in_this_method": false}, "notes_on_the_results": {"notes": ["Within 1.5 eV of the Fermi level the density of states, per eV and atom and averaged over about 0.1 eV, is highest (2.52) at −0.55 eV. It stays above half of that from −0.68 to −0.43 eV. Within 1.5 eV of the Fermi level it is lowest (0.31) at +0.15 eV.", "The remaining notes are on the crystal's structure and ground state.", "The magnetic order is undecided, since the lowest states are too close to rank with confidence."]}, "run_times": {"this_property": ["Our DFT code, r²SCAN single point with density of states (26 atoms, 147 k-points, 720-point k-mesh for the density of states, spin-polarised): 14 min on 16 vCPUs (AMD EPYC)."]}}